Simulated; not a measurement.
{"material": "amorphous Ta₇₈Y₂₂ oxide", "nominal_atomic_percent": {"O": 69.51, "Ta": 23.78, "Y": 6.71}, "how_its_cells_were_made": "The learned potential PET-MAD-S 1.6 cooled 6 melts of about 98 atoms (starting temperature 4200 to 4400 K) at 93 to 97 K/ps, with its pressure corrected to DFT's, to 45% of their starting temperature, and then to 300 K in a few ps. VASP, in r²SCAN+rVV10 without spin, then relaxed each glass's atoms and volume at 0 K. Springs kept the hot anions from pairing. So fast a quench leaves more disorder than a real glass has, and the composition may really crystallise or unmix.", "cell": "Number 6 of 6. One cell's values scatter about the glass's.", "atoms_in_the_cell": {"O": 68, "Ta": 23, "Y": 7}, "structure": {"method": "A learned potential's quench, last relaxed in r²SCAN+rVV10 by our DFT code.", "cubic_cell_side_angstrom": 10.857, "positions_angstrom": {"O": [[7.3, 8.72, 3.33], [7.13, 1.11, 7.78], [5.39, 5.14, 10.73], [7.92, 7.36, 6.56], [6.94, 10.12, 5.83], [9.98, 7.01, 10.12], [7.18, 3.61, 9.05], [2.16, 7.09, 3.54], [4.48, 2.22, 8.03], [9.59, 7.68, 2.4], [5.01, 0.16, 2.49], [4.91, 10.73, 8.86], [7.42, 0.7, 3.16], [9.91, 6.17, 7.56], [10.54, 1.0, 7.83], [10.41, 3.88, 6.5], [10.68, 0.73, 10.32], [4.71, 9.74, 6.59], [10.27, 9.02, 8.36], [4.06, 4.0, 5.83], [1.06, 10.3, 4.86], [1.33, 6.78, 8.42], [2.2, 0.92, 9.31], [5.46, 7.32, 5.56], [6.03, 5.15, 7.0], [3.28, 8.68, 1.43], [7.5, 3.08, 1.88], [3.17, 4.96, 1.48], [9.71, 10.23, 2.97], [9.35, 8.77, 4.96], [9.4, 0.76, 5.35], [3.37, 2.99, 10.59], [3.34, 9.61, 4.0], [4.09, 5.07, 8.58], [3.55, 0.03, 0.37], [3.47, 0.92, 6.17], [1.27, 2.91, 1.43], [2.2, 9.04, 9.33], [4.88, 3.06, 2.49], [7.44, 8.88, 8.42], [7.73, 6.82, 0.86], [9.76, 1.58, 1.56], [5.05, 7.59, 8.19], [5.78, 1.97, 5.5], [10.49, 6.13, 4.55], [10.11, 4.39, 0.75], [2.58, 8.06, 6.22], [2.79, 1.39, 2.97], [1.5, 4.93, 9.92], [0.83, 6.76, 1.11], [1.7, 5.19, 6.35], [8.68, 9.78, 0.6], [4.94, 6.68, 2.5], [2.04, 4.14, 3.85], [0.32, 9.25, 10.75], [10.23, 3.37, 3.79], [3.09, 6.89, 10.64], [10.24, 3.77, 9.01], [1.87, 3.28, 8.07], [1.36, 2.27, 5.64], [6.59, 5.02, 4.16], [1.47, 10.41, 7.17], [5.7, 1.54, 0.21], [7.9, 3.48, 6.06], [5.95, 8.99, 0.61], [8.68, 5.27, 2.54], [7.62, 6.35, 9.15], [1.19, 10.26, 2.07]], "Ta": [[10.34, 10.61, 1.19], [3.04, 2.71, 6.73], [6.26, 5.14, 8.94], [8.28, 10.3, 4.38], [0.7, 10.38, 9.02], [2.88, 9.79, 5.83], [0.46, 5.0, 8.0], [9.75, 6.3, 1.1], [3.16, 10.47, 2.31], [3.37, 4.9, 10.3], [0.3, 0.76, 6.02], [5.6, 0.71, 6.92], [6.21, 3.9, 5.58], [0.45, 4.53, 4.97], [4.1, 1.23, 9.88], [3.18, 6.89, 2.06], [6.22, 8.39, 6.84], [9.39, 3.33, 2.13], [7.49, 8.61, 1.44], [1.17, 7.52, 10.12], [2.75, 3.2, 2.44], [6.07, 1.62, 2.04], [8.87, 7.65, 8.32]], "Y": [[0.35, 8.47, 3.75], [4.34, 8.83, 10.02], [8.33, 6.81, 4.42], [0.92, 2.67, 10.13], [8.79, 2.6, 7.8], [3.79, 6.28, 6.63], [6.36, 5.09, 1.94]]}}, "density": {"method": "The volume that VASP's r²SCAN+rVV10 gave after the learned potential's quench.", "known_error": "It was 4% from the measured density (root mean square) in 45 oxide glasses and dense films.", "g_per_cm3": 7.62}, "thermal_conductivity": {"method": "Calculated by the harmonic theory of Allen and Feldman, in r²SCAN+rVV10 without spin, by our plane-wave PAW DFT code. That relaxed the cell's atoms again at its volume, to 0.003 eV/Å, and found its force constants by perturbation theory, at 500 eV and Γ. They were interpolated to 4×4×4 wavevectors, with the long-ranged forces of the Born charges. A mode's diffusivity sums its couplings to the others by the heat flux, and we gave that sum's delta function a Gaussian's standard deviation of 1.1 meV, which is four spacings of the lower half of the modes. The modes have Bose–Einstein statistics, and the structure is frozen at every temperature. Anharmonicity, the long free paths of sound waves, any electrons' heat and a film's interfaces are left out.", "known_error": "It usually reads low, and it failed its check on films. For about 55 bulk oxide glasses at room temperature, it gave a median 0.8 of the measured value, and 0.65 to 1.1 for eight in ten. About a quarter of those were measured as diffusivities, which we multiplied by our own heat capacities. For 19 oxide and nitride films the median was 0.8 too, but that range was 0.5 to 1.6, and it predicted the changes between one laboratory's films no better than assuming none. In–Zn and In–Ga–Zn oxides read 0.45 to 0.75, and no oxide of Hf or Zr could be checked. Other temperatures are nearly unchecked, and the cold values can be much lower still, as Si₃N₄'s was at 100 K.", "at_300_k_w_per_m_k": 0.762, "along_x_y_and_z_at_300_k_w_per_m_k": [0.814, 0.809, 0.665], "by_temperature_w_per_m_k": {"100 K": 0.395, "150 K": 0.535, "200 K": 0.636, "250 K": 0.709, "300 K": 0.762, "400 K": 0.831, "500 K": 0.87, "600 K": 0.893}}, "dielectric_response": {"method": "Perturbation theory in r²SCAN+rVV10 by our DFT code, on a shifted 2×2×2 mesh, with the ions' part from the harmonic modes at Γ. One soft mode can dominate that part in a cell.", "known_error": "These weren't themselves checked against measurements. In 356 oxide cells both constants were a median 2% above those of a method in VASP, whose static constant erred by about 25% against measured oxides. That one was 1.6 to 1.8 times too high for five of nine films with much La or Zr, and only 0.4 to 0.6 of the four highest measured constants, those of Nb₂O₅, SrTa₂O₆, LaLuO₃ and a bismuth borate.", "electronic_dielectric_constant": 4.39, "static_dielectric_constant": 20.6, "mean_born_charges_e": {"O": -2.44, "Ta": 5.94, "Y": 4.22}}, "run_times": ["r²SCAN+rVV10 relaxation, perturbation theory with a field and Allen–Feldman sums in our DFT code (98 atoms): 530 s on 16 vCPUs (AMD EPYC)."]}